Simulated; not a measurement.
{"formula": "Ca3Zn2P4", "space_group": "C2/m", "property": "Bader charges", "method": {"name": "r²SCAN, with Bader's analysis of the density", "program": "our DFT code", "known_error": "In our tests on over 100 crystals, our DFT code's and VASP's mean charges of an element differed by 0.01 e in the median, and by about 0.3 e at most, in perchlorates, where our DFT code's match a calculation with all the electrons."}, "notes": ["Sites are numbered by element in the order of the structure's list, and are given only where an element's atoms differ by 0.05 e or more.", "A Bader charge is not an oxidation state: in a salt it's usually smaller, and in an alloy it also counts how the atoms share the space.", "Our own script averages the atoms' charges, and gives any maximum of the density on a bond between two like atoms of a non-metal or metalloid to those atoms.", "Electrons between the atoms, as in an electride, count as an atom's unless the density has a maximum there."], "caution": "The crystal's structure or ground state is in some doubt; see the notes after the results.", "structure": {"cell": {"a": 15.06, "b": 4.046, "c": 6.514, "beta": 112.95}, "sites": [["Ca", "2a", 0, 0, 0], ["Ca", "4i", 0.1421, 0, 0.571], ["Zn", "4i", 0.3286, 0, 0.0287], ["P", "4i", 0.207, 0, 0.198], ["P", "4i", 0.4933, 0, 0.3223]], "relaxed_in": "r²SCAN", "starting_structure": "a calculated one, made by putting other elements into a structure from the Materials Project or the Crystallography Open Database and relaxing it with the learned potential PET-OMat"}, "values": {"mean_charges_e": {"Ca": 1.44, "Zn": 0.5, "P": -1.33}, "charges_of_unlike_sites_e": {"P1": -1.45, "P2": -1.2}, "mean_basin_volumes_Å3": {"Ca": 13.5, "Zn": 14.2, "P": 28.4}}, "ground_state": {"method": "r²SCAN", "program": "our DFT code", "energy_above_hull_meV_per_atom": 27, "magnetic_order": "none"}, "notes_on_the_results": {"notes": ["The remaining notes are on the crystal's structure and ground state.", "The ground state's bands, in r²SCAN, touch or overlap only slightly, and that functional can close a real gap."]}, "run_times": {"this_property": ["Our DFT code, r²SCAN single point with Bader charges (9 atoms, 480 k-points): 10 s on 16 vCPUs (AMD EPYC)."]}}